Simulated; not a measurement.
{"step": "COH* → CO* + H*", "face": "Ru(10-15)", "about": "Part of a network of reactions for the thermal atomic layer deposition of Ru on itself. The slab was cut from the crystal at rev-vdW-DF2's lattice (a = 2.711, c = 4.276 Å), and is 7.2 Å thick, with its lowest 50% of atoms held. It has narrow (0001) terraces, between steps of both close-packed sorts. In rev-vdW-DF2's tests of this slab with Cl, CO and an adatom, a finer k-mesh than the energies' moved an energy of adsorption by up to 0.01 eV (0.6%), a wider cell (where the site was the same) by 0.01 eV (0.6%), and more held layers by 0.13 eV (7.0%), where the percentages are of those energies' mean size.", "method": "Plane-wave PAW DFT in our DFT code. rev-vdW-DF2 made the structures and vibrations, from starts that learned potentials proposed, and r²SCAN+rVV10, optB88-vdW and RPBE are single points on those structures. optB88-vdW is close kin to rev-vdW-DF2, so their agreement shows little, and RPBE has no dispersion, so it binds large fragments too weakly. A star marks what is adsorbed. Each fragment is alone in its cell on a clean face, where a film that grows is crowded and rough. Energies are electronic, with no zero-point energy unless they say so. The slab is Ru80, with its lowest 40 atoms held, in a cell of 1.35 nm² by 22.5 Å, with a dipole correction. Its k-mesh is 2×2 shifted for structures and 3×3 for energies, which are extrapolated from a Gaussian smearing of 0.2 eV. Each energy had a search for lower electronic states. rev-vdW-DF2's also tested for a magnet, and the other methods have spin only where it found one. Wavenumbers are with the slab held still, so by the reduced mass the stretch of a bond to one of its atoms is too low, by up to about half where that atom is much the lighter. Reactants and products are each at their lowest found, and apart, from runs that aren't among those timed here. Atoms count as bonded within 1.22 times the sum of their covalent radii plus 0.1 Å, and hollows of different stacking aren't told apart.", "search": "The learned potential PET-MAD began 18 scans and 40 guesses with the bonds half made, and refined the lowest, which it also tried at 24 other places. Another learned potential climbed from 32 copies of the lowest tops. DFT tried 3 of the lowest paths, and a lower one may exist. Moves between sites and conformers are taken to be faster than the step. One calculator jumped between all these structures, which is the likely cause of any warning on its trajectory's energy.", "known_errors": ["Against 15 barriers of small molecules on Ru, Rh, Ir and NiAl, derived from measurements (three are those of functionals that match molecular beams, one of them RPBE), the mean absolute error was 0.41 eV (46% of the mean size) in rev-vdW-DF2, 0.50 (55%) in r²SCAN+rVV10, 0.35 (39%) in optB88-vdW and 0.16 (18%) in RPBE. On average rev-vdW-DF2 put the 7 from the gas 0.56 eV (77%) too low, the 5 splittings on the surface 0.29 eV (31%) too low and the 3 recombinations 0.28 eV (22%) too high. In rev-vdW-DF2, 29 differences between them of over 0.2 eV (0.87 on average) were 58% off, and 86% had the right sign. So rev-vdW-DF2 missed our pass mark (0.2 eV and 25%, with differences under 50% off and 85% right in sign). RPBE met it. Trends between faces are barely tested. No measured case had a halogen, a precursor or a large ligand, or was on Mo or a silicide.", "A random 162 steps were searched again on PET-MAD alone, about three times as hard and from another seed. In rev-vdW-DF2 its top was over 0.1 eV lower (about 14% of a typical barrier) in 24, and that much higher in 11. Only 10 of the lower ones were converged saddles that lead to the products, and those were at most 0.5 eV lower.", "As a test of the program alone, VASP made r²SCAN+rVV10 single points on the same structures for 1099 steps of smaller fragments without spin. Its barriers differed from our DFT code's by a mean 0.004 eV (0.6% of their mean size), and by at most 0.03."], "outcome": "The top is a saddle that was converged on DFT's forces, with a negative curvature along its mode. DFT relaxations from its two sides gave the structures before and after it. Those could stop at 0.05 eV/Å, so either may be a shelf and no true minimum.", "top_above_the_reactants_eV": {"rev-vdW-DF2": 0.37, "r²SCAN+rVV10": 0.42, "optB88-vdW": 0.37, "RPBE": 0.43, "range": "0.06 eV, 15% of their mean size (0.05 eV without RPBE)"}, "reaction_energy_eV": {"rev-vdW-DF2": -1.0, "r²SCAN+rVV10": -1.1, "optB88-vdW": -1.04, "RPBE": -0.91, "range": "0.19 eV, 19% of their mean size (0.10 eV without RPBE)", "signs": "agree"}, "rates": {"about": "By transition-state theory, at kT/h over the highest in free energy of the top and the two sides, with no tunnelling, diffusion or count of equivalent paths. Where two fragments meet, a constant is per site, and is to be multiplied by both coverages. The adsorbate's atoms vibrate harmonically on a rigid slab, with imaginary modes and those under 50 cm⁻¹ raised to that, which understates the entropy of what is loosely bound.", "°C": [200, 300, 400], "forward": {"rev-vdW-DF2_zero_point_change_to_the_top_eV": -0.17, "rev-vdW-DF2_prefactor_over_the_top_at_300_°C_per_s": "3.1e+12", "log10_rate_constant_per_s": {"rev-vdW-DF2": [10.3, 10.7, 11.0], "r²SCAN+rVV10": [9.7, 10.2, 10.6], "optB88-vdW": [10.3, 10.7, 11.0], "RPBE": [9.7, 10.2, 10.6], "range": [0.6, 0.5, 0.4], "range_without_RPBE": [0.6, 0.5, 0.4]}}, "backward": {"rev-vdW-DF2_zero_point_change_to_the_top_eV": -0.06, "rev-vdW-DF2_prefactor_over_the_top_at_300_°C_per_s": "1.0e+13", "log10_rate_constant_per_s": {"rev-vdW-DF2": [-1.1, 1.4, 3.2], "r²SCAN+rVV10": [-2.7, 0.1, 2.1], "optB88-vdW": [-1.4, 1.1, 3.0], "RPBE": [-0.7, 1.7, 3.5], "range": [2.0, 1.6, 1.4], "range_without_RPBE": [1.6, 1.3, 1.1]}}}, "in_rev-vdW-DF2": {"apart": {"COH*": "C to 4 Ru", "CO*": "C to 3 Ru; O to 2 Ru", "H*": "H to 2 Ru"}, "along_the_path": {"before": {"eV_against_the_top_on_the_structures_mesh": -0.2, "parting_O2–H3_Å": 1.0, "bonded": "C to 3 Ru"}, "top": {"eV_against_the_top_on_the_structures_mesh": 0.0, "parting_O2–H3_Å": 1.26, "bonded": "C to 3 Ru"}, "after": {"eV_against_the_top_on_the_structures_mesh": -1.19, "parting_O2–H3_Å": 2.8, "bonded": "C to 3 Ru; O to 2 Ru; H to 3 Ru"}}, "at_the_top": {"bonds_to_the_slab_Å": {"C1–Ru(s)": [2.0, 2.08, 2.08]}, "own_bonds_Å": {"C1–O2": 1.29}, "bader_charge_e": -0.56, "bader_charges_e": {"C1": 0.27, "O2": -1.01, "H3": 0.18}, "work_function_eV": {"clean": 4.87, "with_it": 5.01}, "d_band_centre_of_the_bonded_atoms_when_clean_eV": -1.53, "largest_move_of_a_slab_atom_Å": 0.12, "wavenumbers_cm-1": "1336i 174 269 300 364 500 544 1075 1333", "structure_Å": "C1 0.00 0.00 0.03; O2 0.51 0.05 1.21; H3 1.75 0.19 1.04; Ru(s) 0.29 1.42 -1.46; Ru(s) 0.58 -1.33 -1.46; Ru(s) -1.87 -0.20 -0.65"}}, "run_times": ["a search for a fragment's poses with the learned potential PET-MAD (83 atoms): 185 s on 16 vCPUs (AMD EPYC).", "a search for a step's saddles with the learned potential PET-MAD (83 atoms): 1,218 s on 16 vCPUs (AMD EPYC).", "rev-vdW-DF2 search for a saddle and its ends in our DFT code, with the learned potential PET-MAD choosing the steps (83 atoms): 2,660 s on 16 vCPUs (Intel Xeon).", "rev-vdW-DF2 relaxation of a slab in our DFT code (80 atoms): 45 s on 16 vCPUs (AMD EPYC).", "rev-vdW-DF2 single point on a slab in our DFT code, with a search for lower electronic states, 3 runs (80 to 83 atoms): 29 to 407 s each on 16 vCPUs (AMD EPYC).", "r²SCAN+rVV10 single point on a slab in our DFT code, with a search for lower electronic states, 2 runs (80 to 83 atoms): 156 to 294 s each on 16 vCPUs (AMD EPYC, Intel Xeon).", "optB88-vdW single point on a slab in our DFT code, with a search for lower electronic states, 2 runs (80 to 83 atoms): 54 to 203 s each on 16 vCPUs (AMD EPYC, Intel Xeon).", "RPBE single point on a slab in our DFT code, with a search for lower electronic states, 2 runs (80 to 83 atoms): 37 to 54 s each on 16 vCPUs (AMD EPYC).", "searches for saddles and their ends with a learned potential, and not DFT (83 atoms): 17 s on one shared H100.", "rev-vdW-DF2 force constants of an adsorbate by finite differences in our DFT code (83 atoms): 1,288 s on 16 vCPUs (Intel Xeon)."]}